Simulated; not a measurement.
{"material": "amorphous SiO₂/largely crystalline HfO₂ with an oxide layer of 75% Zr and 25% Pm", "family": "dipole layers between amorphous silica and largely crystalline hafnia", "design": {"dopant": "Zr", "codopant": "Pm", "share": 25}, "added_cations_1e14_per_cm2": {"Pm": 1.81, "Zr": 5.44}, "method": "Learned potentials made this structure. NEP89 quenched the two films, and PET-MAD relaxed them, and then, with every mass set to 25 u, melted the middle of the stack at 5000 K, held it at 3200 K for 4.5 ps, cooled it to 1400 K in 9 ps and then to 100 K, and relaxed it. r²SCAN in our DFT code at 500 eV (PAW, Γ point, dipole correction) then relaxed it for up to 12 steps, towards 0.12 eV/Å. Atoms tagged 0 stayed where the potentials put them, and those tagged 2 moved as one body. The undoped stacks' and crystalline oxides' values were calculated beforehand in our DFT code, with the same PAW files. A threshold shift is the vacuum step of a blank, which is the same stack with a layer of HfO₂, less this stack's. The learned potential is poor for open 4f shells, so it melted La in place of Pm, and only the DFT relaxation tells the two apart. There Pm is trivalent, with its 4f electrons held in the core, so their levels are left out of the gap.", "check_against_measurements": "This method missed its check: for six elements, differences between mean shifts were 0.32 V off, where 0.25 was allowed and predicting no change gives 0.44. That supports a large change's direction, and not its size. The other quantities are unchecked. No measured shift was compared for Pm. No measured shift was compared for Zr.", "limits": "There is no silicon channel, gate metal or fixed charge, and the layer was put at the interface by hand. The potentials have no explicit long-range electrostatics. PET-MAD's energies favour large dipoles more than r²SCAN's do, so it probably exaggerates differences between layers. The slab's free faces can set its gap. The melt's height is fixed by an assumed volume for each oxide, which the added thickness mostly repeats.", "note": "This is one small glass. Its step scatters from glass to glass by 0.6 to 1.2 V, depending on the layer, so only the mean of many is a prediction. A state's shares are as our DFT code divides it among the atoms, and another division would give other shares.", "caution": "Some of these results are doubtful; see the notes after them.", "zero_of_the_shifts": "The blank only adds HfO₂ to HfO₂, which should shift nothing, yet its vacuum step lies 0.26 ± 0.05 V from that of the stack with no layer, for an unknown cause. So the zero of these shifts is unsure by about that much, and those from the blank were mostly more negative than the measured ones. This layer's mean shift is negative from the blank and positive from the stack with no layer, so the calculation doesn't show which way it moves a threshold.", "threshold_shift_of_all_cells_V": {"mean": -0.224, "standard_error": 0.069, "cells": 126, "mean_from_the_stack_with_no_layer": 0.037}, "r2SCAN": {"vacuum_step_hafnia_less_silica_eV": -1.162, "slab_gap_eV": 4.163, "highest_filled_state_shares": {"O": 0.95, "Si": 0.0, "Hf": 0.05, "Zr": 0.0, "Pm": 0.0}, "lowest_empty_state_shares": {"O": 0.34, "Si": 0.01, "Hf": 0.14, "Zr": 0.5, "Pm": 0.01}, "threshold_shift_V": -0.696, "largest_force_left_eV_per_angstrom": 0.691, "dopants": {"Pm": {"effective_coordination_number": 5.52, "oxygen_bond_angstrom": 2.382, "share_of_its_oxygens_on_Si": 0.2, "share_of_its_oxygens_on_Hf": 0.7}, "Zr": {"effective_coordination_number": 4.47, "oxygen_bond_angstrom": 2.046, "share_of_its_oxygens_on_Si": 0.48, "share_of_its_oxygens_on_Hf": 0.39}}, "Si_O_Si_bridges": 42, "oxygens_on_one_Si": 12, "O_O_bonds": 0}, "structure_from_the_learned_potentials": {"cell_angstrom": [10.5, 10.5, 30.0], "elements": "O O Si O Si O O O O O Si Si O O O O O O O Si O O Si O O O O O Si O O O O Si O Si O Si O O Si O O O Si O O O Si O Si Si Si Si Si O O O O O O O O O Si Si Si Si O Si O Si Hf O O O Hf Hf O O O O O O Hf Hf O O O O O O O O O O O O O O O Hf Hf O O Hf Hf O O Hf Hf O O O Hf O O Hf Hf Hf O Hf O O O O O Hf O O Hf Hf O Hf O O O O Hf Hf O O Hf Hf O O O O O Zr O Pm O O Zr Zr O O O O Pm O Zr O Zr O Zr", "tags": "00010011011110000011101100110101000001010110010010111111110011111000000011221221212122212111122122222211211112222122112211212112221121111212111211111111111111111111111", "positions_angstrom": [[3.497, 2.172, 6.582], [4.709, 10.22, 8.909], [0.591, 2.062, 8.944], [7.45, 2.575, 9.504], [2.102, 1.363, 6.592], [1.678, 7.81, 5.484], [0.664, 1.938, 10.554], [4.163, 4.655, 12.813], [9.574, 1.588, 8.6], [8.588, 0.499, 10.871], [7.151, 4.045, 9.983], [9.778, 5.183, 11.481], [6.032, 4.05, 11.227], [1.025, 2.388, 5.927], [9.637, 4.157, 6.675], [4.038, 8.484, 6.136], [7.383, 0.137, 8.551], [5.687, 0.768, 6.742], [5.213, 8.333, 10.733], [5.157, 5.363, 11.764], [10.159, 6.454, 10.63], [10.448, 8.305, 9.217], [4.64, 1.008, 9.926], [8.489, 4.526, 10.756], [1.365, 6.654, 7.865], [8.922, 6.267, 8.296], [7.832, 7.679, 10.179], [2.428, 7.93, 10.13], [2.509, 8.99, 6.242], [7.288, 9.083, 12.277], [2.26, 10.498, 5.717], [2.893, 3.416, 14.971], [4.19, 7.248, 8.513], [8.236, 1.189, 9.419], [9.948, 6.637, 5.949], [6.011, 10.142, 7.883], [7.526, 5.428, 6.255], [3.986, 7.466, 10.071], [5.747, 3.474, 6.657], [0.55, 5.048, 14.98], [4.978, 2.168, 7.196], [0.598, 4.277, 11.547], [10.421, 2.486, 13.293], [4.911, 2.234, 8.84], [9.001, 5.64, 6.804], [4.355, 1.08, 13.311], [5.216, 6.1, 6.617], [1.629, 1.094, 8.14], [0.814, 2.729, 11.955], [0.963, 3.523, 8.304], [10.195, 6.276, 14.248], [9.274, 7.232, 9.54], [2.996, 0.911, 12.424], [4.153, 4.226, 14.394], [6.688, 7.923, 11.335], [4.14, 5.982, 10.7], [5.888, 2.955, 18.231], [2.301, 2.41, 12.517], [6.573, 4.87, 8.71], [2.074, 9.091, 7.795], [7.513, 1.06, 13.211], [3.302, 0.772, 10.814], [9.625, 9.929, 13.21], [5.606, 3.495, 14.506], [8.311, 10.391, 12.381], [6.244, 4.941, 7.103], [4.938, 7.596, 7.145], [1.471, 7.997, 8.79], [6.199, 8.6, 7.417], [1.042, 6.544, 6.266], [1.518, 5.007, 5.982], [0.704, 3.779, 6.702], [6.386, 9.548, 20.212], [2.002, 9.539, 18.478], [6.321, 6.564, 22.701], [9.821, 4.041, 22.511], [4.695, 1.522, 18.783], [8.07, 5.449, 22.993], [8.066, 9.328, 24.447], [6.327, 0.374, 18.745], [6.32, 4.04, 22.509], [8.04, 2.896, 19.917], [2.82, 6.564, 22.702], [1.019, 5.187, 20.908], [4.57, 5.45, 22.993], [1.069, 0.201, 22.979], [8.073, 6.889, 24.513], [2.83, 5.068, 19.047], [9.819, 1.321, 22.693], [8.067, 4.083, 16.55], [8.263, 6.616, 17.549], [10.167, 0.597, 18.546], [4.724, 5.364, 20.904], [4.568, 9.329, 24.45], [4.57, 6.888, 24.516], [9.909, 5.134, 18.892], [6.317, 9.292, 22.497], [4.568, 4.075, 24.462], [9.82, 6.566, 22.691], [4.568, 1.633, 24.507], [9.82, 9.295, 22.495], [6.321, 8.039, 24.083], [1.215, 6.37, 19.29], [0.802, 2.69, 20.431], [2.82, 9.29, 22.496], [6.24, 3.988, 20.154], [9.73, 3.817, 20.472], [1.13, 10.325, 20.859], [6.164, 8.204, 16.369], [1.069, 5.449, 22.992], [9.82, 8.037, 24.078], [1.071, 4.075, 24.464], [1.069, 1.633, 24.51], [3.898, 0.44, 17.21], [2.82, 8.038, 24.084], [2.819, 1.316, 22.691], [4.61, 8.748, 19.034], [1.515, 0.774, 17.719], [9.82, 2.782, 24.091], [6.32, 2.782, 24.089], [10.144, 9.103, 16.055], [9.835, 9.776, 20.056], [8.068, 4.075, 24.465], [1.234, 0.87, 15.668], [2.818, 4.04, 22.508], [0.996, 6.417, 17.245], [2.644, 2.056, 18.804], [4.568, 0.2, 22.977], [1.065, 6.888, 24.513], [6.319, 1.316, 22.695], [4.533, 6.633, 19.354], [2.859, 9.402, 20.31], [8.069, 1.633, 24.511], [8.291, 6.856, 19.47], [8.127, 10.444, 20.874], [4.559, 2.798, 20.444], [2.703, 7.438, 20.184], [1.068, 9.328, 24.449], [9.733, 5.11, 16.799], [8.07, 0.203, 22.978], [9.423, 5.728, 12.95], [8.048, 5.317, 20.84], [2.6, 3.573, 20.373], [2.82, 2.782, 24.087], [0.866, 7.418, 14.165], [9.032, 6.571, 15.319], [6.292, 6.505, 12.132], [2.032, 10.307, 13.042], [0.117, 3.16, 16.753], [5.934, 2.104, 12.848], [5.783, 1.258, 11.036], [8.054, 1.875, 17.618], [6.081, 5.453, 18.688], [7.77, 0.108, 16.308], [8.265, 8.812, 16.663], [4.386, 8.99, 16.957], [10.173, 7.711, 19.894], [2.806, 8.631, 15.605], [8.25, 8.942, 18.781], [3.803, 6.97, 17.386], [6.376, 5.618, 16.357], [4.087, 5.661, 15.168], [0.696, 9.576, 14.433], [4.541, 0.038, 20.766], [1.003, 2.818, 14.998], [6.491, 7.548, 20.127], [2.406, 6.733, 15.835]]}, "structure_after_r2SCAN": {"cell_angstrom": [10.5, 10.5, 30.0], "elements": "O O Si O Si O O O O O Si Si O O O O O O O Si O O Si O O O O O Si O O O O Si O Si O Si O O Si O O O Si O O O Si O Si Si Si Si Si O O O O O O O O O Si Si Si Si O Si O Si Hf O O O Hf Hf O O O O O O Hf Hf O O O O O O O O O O O O O O O Hf Hf O O Hf Hf O O Hf Hf O O O Hf O O Hf Hf Hf O Hf O O O O O Hf O O Hf Hf O Hf O O O O Hf Hf O O Hf Hf O O O O O Zr O Pm O O Zr Zr O O O O Pm O Zr O Zr O Zr", "tags": "00010011011110000011101100110101000001010110010010111111110011111000000011221221212122212111122122222211211112222122112211212112221121111212111211111111111111111111111", "positions_angstrom": [[3.497, 2.172, 6.582], [4.709, 10.22, 8.909], [0.591, 2.062, 8.944], [7.44, 2.568, 9.504], [2.102, 1.363, 6.592], [1.678, 7.81, 5.484], [0.68, 1.881, 10.541], [4.115, 4.762, 12.821], [9.574, 1.588, 8.6], [8.589, 0.492, 10.853], [7.127, 4.033, 9.983], [9.79, 5.15, 11.413], [6.004, 4.041, 11.224], [1.025, 2.388, 5.927], [9.637, 4.157, 6.675], [4.038, 8.484, 6.136], [7.383, 0.137, 8.551], [5.687, 0.768, 6.742], [5.197, 8.334, 10.735], [5.146, 5.368, 11.75], [10.13, 6.468, 10.627], [10.448, 8.305, 9.217], [4.642, 1.006, 9.932], [8.473, 4.519, 10.727], [1.365, 6.654, 7.865], [8.922, 6.267, 8.296], [7.812, 7.691, 10.145], [2.424, 7.927, 10.129], [2.509, 8.99, 6.242], [7.288, 9.07, 12.259], [2.26, 10.498, 5.717], [2.886, 3.338, 14.904], [4.19, 7.248, 8.513], [8.236, 1.189, 9.419], [9.948, 6.637, 5.949], [6.011, 10.142, 7.883], [7.526, 5.428, 6.255], [3.98, 7.461, 10.067], [5.747, 3.474, 6.657], [0.604, 5.071, 14.965], [4.978, 2.168, 7.196], [0.614, 4.255, 11.39], [10.42, 2.534, 13.21], [4.911, 2.234, 8.84], [9.001, 5.64, 6.804], [4.356, 1.074, 13.291], [5.216, 6.1, 6.617], [1.629, 1.094, 8.14], [0.839, 2.741, 11.889], [0.963, 3.523, 8.304], [10.215, 6.251, 14.18], [9.263, 7.247, 9.531], [2.984, 0.934, 12.426], [4.111, 4.223, 14.366], [6.679, 7.92, 11.314], [4.146, 5.967, 10.661], [5.65, 3.388, 17.767], [2.326, 2.457, 12.455], [6.573, 4.87, 8.71], [2.074, 9.091, 7.795], [7.541, 1.026, 13.202], [3.305, 0.758, 10.82], [9.654, 9.911, 13.134], [5.579, 3.524, 14.442], [8.327, 10.366, 12.352], [6.244, 4.941, 7.103], [4.938, 7.596, 7.145], [1.471, 7.997, 8.79], [6.199, 8.6, 7.417], [1.042, 6.544, 6.266], [1.518, 5.007, 5.982], [0.704, 3.779, 6.702], [6.022, 9.849, 20.074], [1.938, 10.402, 18.356], [6.018, 6.762, 22.557], [9.518, 4.239, 22.367], [4.455, 1.932, 18.218], [7.768, 5.646, 22.849], [7.763, 9.526, 24.303], [6.043, 0.868, 18.765], [6.018, 4.237, 22.365], [7.762, 3.154, 19.765], [2.517, 6.761, 22.558], [0.752, 5.327, 20.75], [4.267, 5.647, 22.849], [0.766, 0.399, 22.835], [7.77, 7.087, 24.369], [2.578, 5.391, 18.899], [9.516, 1.518, 22.549], [7.966, 4.112, 16.454], [7.977, 6.751, 17.36], [9.647, 0.811, 18.529], [4.37, 5.548, 20.751], [4.265, 9.526, 24.307], [4.267, 7.086, 24.372], [9.623, 5.332, 18.772], [6.014, 9.49, 22.353], [4.265, 4.273, 24.318], [9.517, 6.764, 22.547], [4.265, 1.831, 24.364], [9.518, 9.493, 22.351], [6.018, 8.236, 23.939], [0.866, 6.608, 19.191], [0.544, 2.901, 19.875], [2.517, 9.487, 22.353], [5.976, 4.207, 20.108], [9.476, 4.02, 20.32], [0.769, 10.54, 20.715], [5.945, 8.381, 16.159], [0.766, 5.647, 22.848], [9.518, 8.234, 23.934], [0.768, 4.273, 24.32], [0.766, 1.83, 24.366], [4.172, 0.691, 16.697], [2.517, 8.236, 23.94], [2.516, 1.514, 22.547], [4.342, 9.068, 18.803], [0.913, 1.516, 17.859], [9.517, 2.98, 23.947], [6.017, 2.979, 23.945], [9.843, 9.159, 15.916], [9.467, 9.92, 20.004], [7.766, 4.272, 24.321], [0.965, 1.03, 15.756], [2.515, 4.237, 22.364], [0.815, 6.587, 17.162], [2.523, 2.62, 18.388], [4.265, 0.398, 22.833], [0.762, 7.086, 24.369], [6.016, 1.514, 22.551], [4.239, 6.933, 19.223], [2.56, 9.755, 20.103], [7.766, 1.831, 24.367], [7.817, 7.038, 19.282], [7.79, 10.65, 20.761], [4.348, 3.011, 20.124], [2.366, 7.786, 19.895], [0.766, 9.525, 24.306], [9.564, 5.208, 16.706], [7.767, 0.4, 22.834], [9.488, 5.611, 12.908], [7.791, 5.54, 20.725], [2.44, 3.863, 20.113], [2.517, 2.98, 23.943], [0.827, 7.435, 14.122], [9.007, 6.509, 15.194], [6.296, 6.498, 12.099], [1.976, 10.413, 13.099], [0.03, 3.256, 16.768], [5.96, 2.065, 12.858], [5.787, 1.253, 11.038], [7.748, 2.056, 17.567], [5.927, 5.725, 18.696], [7.502, 0.308, 16.264], [7.944, 9.0, 16.554], [4.233, 9.237, 16.708], [9.829, 7.905, 19.724], [2.568, 8.711, 15.546], [7.838, 9.109, 18.677], [3.701, 7.112, 17.27], [6.168, 5.496, 16.427], [4.018, 5.602, 15.233], [0.637, 9.61, 14.502], [4.232, 0.211, 20.716], [0.965, 2.846, 14.919], [6.08, 7.816, 20.04], [2.302, 6.758, 15.815]]}, "notes_on_the_results": {"known_limit": "Where our DFT code holds a lanthanide's 4f shell in the core, it uses pslibrary's PAW files with an added f projector. That projector was set by agreement with VASP, so a repeat in VASP isn't wholly independent. "}, "run_times": ["melt and quench of 2 cells with the learned potential PET-MAD, 64 runs (167 atoms): 2,367 to 5,759 s each on 4 vCPUs (AMD EPYC, Intel Xeon).", "r²SCAN relaxation in our DFT code, 127 runs (167 atoms): 127 to 958 s each on 16 vCPUs (AMD EPYC, Intel Xeon).", "HSE06 single point in our DFT code, 4 runs (167 atoms): 510 to 1,216 s each on 16 vCPUs (AMD EPYC, Intel Xeon)."]}